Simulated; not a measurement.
{"formula": "SrY2O4", "space_group": "Cmcm", "property": "band gap under pressure", "method": {"name": "r²SCAN, from cells of slightly less and more volume with the shape and atoms relaxed, at 0 K", "program": "dft", "known_error": "In our tests of r²SCAN on nine mostly stiff crystals without moments, the gap's dE/d ln V was on average 1.0 eV from the measured one and its dE/dP 7 meV per GPa, though a soft crystal's error per GPa can be many times that."}, "notes": ["The remaining notes are on the crystal's structure and ground state.", "The gap in r²SCAN is typically 20 to 30% too narrow, by our tests."], "structure": {"cell": {"a": 3.363, "b": 11.15, "c": 11.096}, "sites": [["Sr", "4c", 0, 0.1128, 0.25], ["Y", "8f", 0, 0.3669, 0.0727], ["O", "4a", 0, 0, 0], ["O", "4c", 0, 0.4545, 0.25], ["O", "8f", 0, 0.2645, 0.6087]], "relaxed_in": "r²SCAN", "starting_structure": "a calculated one from the Alexandria database"}, "values": {"gap_slope_with_pressure_meV_per_GPa": -9.4, "gap_slope_with_log_volume_eV": 1.21, "least_direct_gap_slope_with_log_volume_eV": 1.3, "hydrostatic_bulk_modulus_GPa": 128}, "ground_state": {"method": "r²SCAN", "program": "dft", "energy_above_hull_meV_per_atom": 32, "band_gap_eV": 3.68, "magnetic_order": "none"}, "notes_on_the_results": {"notes": ["With 2% less and more volume (steps of 0.02 in ln V), and the shape and atoms relaxed, the pressure changes by +2.68 and −2.44 GPa, which is a bulk modulus of 128 GPa. Each 1% of volume changes a by 0.32%, b by 0.28% and c by 0.40%.", "The r²SCAN gap changes by −24 meV when squeezed and by +24 meV when stretched, so dE/d ln V is 1.21 eV and dE/dP is −9.4 meV per GPa.", "The least direct gap changes by −26 meV when squeezed and by +26 meV when stretched, so its dE/d ln V is 1.30 eV and its dE/dP is −10.2 meV per GPa.", "The remaining notes are on the crystal's structure and ground state.", "The crystal lies 32 meV per atom above another structure of this formula, a measured one (COD 2002282) in space group Pnma."]}, "run_times": {"this_property": ["r²SCAN relaxation in a fixed cell, 6 runs (14 atoms, 192 k-points): from 11 s (2 steps) to 15 s (4 steps) on 16 vCPUs (AMD EPYC), summing to 80 s.", "r²SCAN single point with band energies, 3 runs (14 atoms, 48 k-points): from 12 s (bands at 28 k-points) to 15 s (bands at 31 k-points) on 4 vCPUs (AMD EPYC), summing to 40 s.", "Together these used 24 vCPU-minutes."]}}